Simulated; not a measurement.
{"formula": "Ti3Ni2Ir", "space_group": "Cmmm", "property": "relaxed structure and formation energy", "method": {"name": "r²SCAN", "program": "dft", "known_error": "On alloys and other crystals with few anions or none in our tests, it missed measured formation enthalpies by 0.05 eV per atom and volumes by 1.5% on average. Its competing phases and elements may have used any of our builds. Put on one zero, their energies agreed within 0.13 meV per atom in nine of ten, but about one magnetic run in fifty ended in another state."}, "notes": ["A learned potential took the relaxation's first steps, and DFT finished it. No distortion of lower symmetry was looked for, except any that an order of spins or orbitals brings, so the crystal may be unstable against one.", "The values with spin–orbit coupling rest on a further run, with no atom moved and the spins started along c. All the others leave it out.", "The hull is built from a list of measured and predicted phases of these elements, in the same method. Most of those were relaxed by a learned potential and then loosely by DFT, which in a few left the potential's cell as it was.", "In our tests the cohesive energies of 22 transition metals missed by 0.4 eV per atom on average, and a compound carries its elements' errors in proportion.", "The states at the Fermi level are averaged over about 0.1 eV.", "A label such as Ti1 counts that element's sites, in the structure's order.", "The formation energy is relative to ω-Ti (lower in r²SCAN than its usual form), ferromagnetic fcc Ni and fcc Ir.", "Our list of phases has no other structure of this formula, so none was compared."], "caution": "Some of these results are doubtful; see the notes after them.", "values": {"formation_energy_eV_per_atom": -0.576, "energy_above_hull_meV_per_atom": 36, "cohesive_energy_eV_per_atom": 5.66, "band_gap_eV": 0.0, "states_at_fermi_level_per_eV_per_atom": 0.66, "unenhanced_sommerfeld_coefficient_mJ_per_K2_per_mol_of_atoms": 1.55, "density_g_per_cm3": 9.02, "volume_Å3_per_atom": 13.9, "magnetic_order": "antiferromagnetic", "kind_of_order_is_decided_in_this_method": false, "net_moment_μB_per_formula_unit": 0.0, "formation_energy_with_spin_orbit_eV_per_atom": -0.576, "band_gap_with_spin_orbit_eV": 0.0, "states_at_fermi_level_with_spin_orbit_per_eV_per_atom": 0.66, "dimensions_of_bonding": 3, "is_polar": false, "nearest_neighbours_Å": {"Ti–Ni": 2.46, "Ti–Ir": 2.6}, "neighbours": {"Ti1": "4 Ni at 2.46 Å, 4 Ir at 2.60 Å and 6 Ti (2 at 2.92 and 4 at 3.17 Å)", "Ti2": "6 Ni (4 at 2.63 and 2 at 2.74 Å), 2 Ir at 2.74 Å and 6 Ti (4 at 2.92 and 2 at 3.17 Å)", "Ni": "8 Ti (2 at 2.46, 4 at 2.63 and 2 at 2.74 Å), 2 Ir at 2.92 Å and 2 Ni at 2.92 Å [distorted anticuboctahedron]", "Ir": "8 Ti (4 at 2.60 and 4 at 2.74 Å), 4 Ni at 2.92 Å and 2 Ir at 2.92 Å"}, "lowest_mixture_of_other_formulas": [{"formula": "Ti2Ir", "space_group": "I4/mmm", "share_of_atoms": 0.5, "formation_energy_eV_per_atom": -0.781, "structure_is_by_analogy": true}, {"formula": "TiNi3", "space_group": "P6_3/mmc", "share_of_atoms": 0.333, "formation_energy_eV_per_atom": -0.465, "structure_is_from": "the Materials Project"}, {"formula": "TiNi", "space_group": "Cmcm", "share_of_atoms": 0.167, "formation_energy_eV_per_atom": -0.4, "structure_is_from": "the Materials Project"}], "energy_above_that_mixture_meV_per_atom": 36}, "structure": {"cell": {"a": 4.312, "b": 13.231, "c": 2.923}, "sites": [["Ti", "2a", 0, 0, 0], ["Ti", "4i", 0, 0.3245, 0], ["Ni", "4j", 0, 0.1491, 0.5], ["Ir", "2c", 0.5, 0, 0.5]], "relaxed_in": "r²SCAN", "before_relaxation": {"source": "a calculated one from the Alexandria database", "space_group": "Cmmm", "cell": {"a": 4.343, "b": 13.253, "c": 2.952}, "sites": [["Ti", "2a", 0, 0, 0], ["Ti", "4i", 0, 0.3251, 0], ["Ni", "4j", 0, 0.1521, 0.5], ["Ir", "2c", 0.5, 0, 0.5]]}}, "notes_on_the_results": {"notes": ["The magnetic order is undecided, since the lowest states are too close to rank with confidence. Only some starts reach its moments, and DFT often gives such a metal moments that the real one lacks, so this one's may not be real."]}, "run_times": {"relaxation_and_ground_state": ["The learned potential PET-OMat, first guess at the structure, which DFT may not use (6 atoms): 9 s on 4 vCPUs (AMD EPYC).", "r²SCAN single point, 15 runs: from 7 s (6 atoms, 384 k-points, light settings) to 26 s (6 atoms, 360 k-points, spin-polarised, light settings) on 4 vCPUs (AMD EPYC), summing to 4.1 min.", "r²SCAN single point, 7 runs (spin-polarised): from 11 s (12 atoms, 192 k-points, light settings) to 32 s (12 atoms, 528 k-points) on 16 vCPUs (AMD EPYC), summing to 2.3 min.", "r²SCAN relaxation (6 atoms, 432 k-points, 6 steps): 18 s on 4 vCPUs (AMD EPYC).", "r²SCAN relaxation, 3 runs (12 atoms, spin-polarised): from 29 s (216 k-points, 5 steps) to 55 s (528 k-points, 4 steps) on 16 vCPUs (AMD EPYC), summing to 2.3 min.", "r²SCAN single point with band energies (12 atoms, 528 k-points, bands at 366 k-points, spin-polarised): 42 s on 16 vCPUs (AMD EPYC).", "r²SCAN single point with density of states (12 atoms, 120 k-points, 960-point k-mesh for the density of states, spin-polarised): 24 s on 16 vCPUs (AMD EPYC).", "r²SCAN+SOC single point with density of states (12 atoms, 120 k-points, 960-point k-mesh for the density of states): 79 s on 16 vCPUs (AMD EPYC).", "Together these used 2.2 vCPU-hours."]}}